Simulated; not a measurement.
{"formula": "NdIr2B2", "space_group": "Fddd", "property": "electron–phonon coupling and superconductivity", "method": {"name": "An attempt at harmonic phonons and their coupling to the electrons by linear response in r²SCAN, without spin–orbit coupling", "program": "our DFT code", "known_error": "In our tests, several metals that have been made had an imaginary phonon in PBEsol, and of the 48 that didn't, three had one in r²SCAN."}, "notes": ["The remaining notes are on the crystal's structure and ground state.", "Nd is calculated as trivalent, with its 4f electrons held in the core, so their moment and levels are left out. Its PAW file is pslibrary's, regenerated with an added f projector that was set by agreement with VASP.", "The ground state's values with spin–orbit coupling are our DFT code's without it, plus the changes that VASP finds in r²SCAN, since our DFT code can't add it with our PAW files that hold 4f electrons in the core."], "caution": "The crystal's structure or ground state is in some doubt; see the notes after the results.", "values": {"electron_phonon_coupling_lambda": null, "superconducting_temperature_without_4f_moments_K": null}, "structure": {"origin_choice": 2, "cell": {"a": 6.052, "b": 9.384, "c": 10.576}, "sites": [["Nd", "8a", 0.125, 0.125, 0.125], ["Ir", "16g", 0.125, 0.125, 0.4948], ["B", "16f", 0.125, 0.4461, 0.125]], "relaxed_in": "r²SCAN", "starting_structure": "a calculated one from the Materials Project"}, "ground_state": {"method": "r²SCAN", "program": "our DFT code", "energy_above_hull_meV_per_atom": 0, "magnetic_order_without_4f_moments": "none"}, "notes_on_the_results": {"notes": ["No value is given. Its phonons are real at the calculated wavevectors but come out imaginary between them, as they do in a crystal that is nearly unstable, or on a mesh that is too coarse. One such is 2.5i meV, which may be a real instability or the interpolation's fault. There were 3 runs, in which the phonons' mesh, the k-points and the Fermi surface's mesh stood for supercells of the following widths. At 11, 33 and 89 Å, some phonons came out imaginary between the calculated wavevectors. At 17, 33 and 100 Å, a calculated phonon was imaginary, at 1.4i meV. At 19, 37 and 93 Å, some phonons came out imaginary between the calculated wavevectors. No larger mesh was tried, by our limits on a calculation's memory and time. Spin–orbit coupling is left out, which may matter with Ir.", "The remaining notes are on the crystal's structure and ground state.", "Learned potentials relaxed some other structures of this formula and put them higher, and DFT didn't calculate them, so one may still be lower."]}, "run_times": {"this_property": ["Our DFT code, r²SCAN single point, 2 runs (10 atoms): 4 s (4×4×4 k-mesh) and 27 s (576 k-points) on 4 vCPUs.", "Our DFT code, r²SCAN relaxation (10 atoms, 256 k-points, 2 steps): 9 s on 16 vCPUs (AMD EPYC).", "Our DFT code, r²SCAN DFPT electron–phonon coupling with its ground state, Boltzmann resistivity and Eliashberg equations, completed despite an imaginary phonon, 3 runs (10 atoms): from 10 min (6×6×6 k-mesh, 2×2×2 q-mesh, 16×16×16 fine k- and q-mesh) to 39 min (256 k-points, 32-point q-mesh, 4,000-point fine k- and q-mesh) on 60 vCPUs (AMD EPYC), summing to 60 min.", "Together these used 60 vCPU-hours."]}}